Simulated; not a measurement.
{"formula": "Sr2NiAs3", "space_group": "Fmmm", "property": "optical response and colour of a metal", "method": {"name": "r²SCAN", "program": "dft", "known_error": "In our tests on 21 metals, its reflectance near 633 nm missed the measured one by 4 percentage points in the median, but by 19 to 28 in copper, TiN and AuAl₂, and in an earlier test by 38 in VN."}, "notes": ["The spectrum is that of independent particles, without local fields or spin–orbit coupling. The free electrons' damping isn't calculated, but taken as 0.1 eV. The transitions between bands are smeared by 0.1 eV, and their lifetimes, which would smooth peaks and dips, are left out.", "A reflectance is a flat surface's at normal incidence, and the colour is that of its mirror reflection in daylight. They and ε are means over polarisations. The film is free-standing and has that mean ε, and the sunlight is AM1.5G. The sphere is far smaller than the wavelength, and a value for a range is a mean over photon energy. The dip is the lowest clear local minimum from 390 to 750 nm, and its place is only rough.", "The lowest plasmon is taken as the first energy at which ε₁ rises through zero with an ε₂ under 2, or under 5 if that zero is sharp. The strongest peak of energy loss can lie far higher. Over 8 eV ε₁ often grazes zero, so the plasmon can be many eV wide, and another zero could have counted. Its energy hasn't been tested against measurement."], "values": {"unscreened_plasma_energy_of_free_electrons_eV": 2.79, "least_unscreened_plasma_energy_over_polarisations_eV": 1.22, "polarisation_of_plasmon_and_onset": "along b", "lowest_plasmon_eV": 13.33, "interband_onset_eV": null, "reflectance_percent": {"450 nm": 48, "550 nm": 45, "633 nm": 39, "650 nm": 38}, "permittivity_at_633_nm": {"ε1": 8.0, "ε2": 12}, "dip_in_reflectance": {"wavelength_nm": 400, "reflectance_percent": 33}, "interband_ε2": {"0.5 eV": 31, "0.75 eV": 13, "1 eV": 12, "1.25 eV": 9.6, "1.5 eV": 11, "2 eV": 13, "3 eV": 6.3, "5 eV": 6.0}, "colour_CIELAB": {"L*": 72, "a*": -4, "b*": -2, "C*": 5}, "sunlight_absorbed_by_an_opaque_piece_percent": 57, "daylight_through_a_10_nm_film_percent": 29, "width_of_hyperbolic_range_eV": 0.0, "absorption_of_a_small_sphere_in_water_um2_per_um3": {"400 to 700 nm": 17, "700 to 1350 nm": 5.9}, "mean_interband_ε2_from_800_to_2500_nm": 13}, "structure": {"cell": {"a": 8.849, "b": 9.21, "c": 14.075}, "sites": [["Sr", "8f", 0.25, 0.25, 0.25], ["Sr", "8g", 0.2328, 0, 0], ["Ni", "8i", 0, 0, 0.3271], ["As", "8i", 0, 0, 0.1665], ["As", "16m", 0, 0.2091, 0.4129]], "relaxed_in": "r²SCAN", "starting_structure": "a calculated one from the Alexandria database"}, "ground_state": {"method": "r²SCAN", "program": "dft", "energy_above_hull_meV_per_atom": 108, "magnetic_order": "none"}, "notes_on_the_results": {"notes": ["The free electrons' plasma energy is 2.79 eV (1.2 along a, 4.1 along b and 2.2 along c). The plasmon is given for light polarised along b, where the crystal conducts best. That polarisation's ε₁ first rises through zero at 1.23 eV, but with an ε₂ of 15 that is too damped to count as a plasmon. The lowest zero that is sharp, or has little loss, is the plasmon at 13.33 eV.", "Up to 8 eV, the mean ε₂ of the transitions between bands has local peaks of 16 at 2.2 eV and 7.8 at 4.1 eV. For light polarised along b, the ε₂ of the transitions between bands is already over 1 at 0.3 eV, the lowest energy that is looked at, so no onset is given. A clear window, in which it stays under 1 just above the plasmon, is looked for only where the plasmon lies under 5 eV.", "At 633 nm, by axis, ε is 6.9 + 4.8i along a, 6.6 + 19i along b and 10 + 13i along c. Depending on the polarisation, it reflects 26% along a, 49% along b and 41% along c, a contrast of 23 points.", "Between 0.5 and 5 eV, a small sphere of it in water absorbs with its most prominent peak at 2.96 eV, where its cross-section for each volume is 36 μm² per μm³ and ε is −2.7 + 5.2i for the polarisation that absorbs most. By 5 eV that cross-section has risen further, to 64. The sphere's plasmon needs ε₁ near −3.5 and a small ε₂.", "From 2.17 eV to 6.84 eV, ε₁ is negative for one polarisation and positive for another, and that is the widest of several such stretches. But to count as hyperbolic it has to be larger in size than ε₂ in both, and no such range is 0.05 eV wide. Within that stretch it comes nearest at 2.76 eV, where ε is 6.1 + 4.0i along a, −6.9 + 7.1i along b and −5.0 + 15i along c."]}, "run_times": {"this_property": ["r²SCAN single point with independent-particle optics (12 atoms, 200 k-points, 100-point k-mesh for the optics, 194 bands, k·p interpolation between the k-points): 3.8 min on 4 vCPUs (Intel Xeon)."]}}